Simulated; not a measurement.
{"formula": "Ag3SF6", "space_group": "Cmc2_1", "property": "Bader charges", "method": {"name": "r²SCAN+rVV10, with Bader's analysis of the density", "program": "our DFT code", "known_error": "In our tests on over 100 crystals, our DFT code's and VASP's mean charges of an element differed by 0.01 e in the median, and by about 0.3 e at most, in perchlorates, where our DFT code's match a calculation with all the electrons."}, "notes": ["Sites are numbered by element in the order of the structure's list, and are given only where an element's atoms differ by 0.05 e or more.", "A Bader charge is not an oxidation state: in a salt it's usually smaller, and in an alloy it also counts how the atoms share the space.", "Our own script averages the atoms' charges, and gives any maximum of the density on a bond between two like atoms of a non-metal or metalloid to those atoms.", "Electrons between the atoms, as in an electride, count as an atom's unless the density has a maximum there.", "The remaining notes are on the crystal's structure and ground state.", "r²SCAN+rVV10 puts Cu's and Ag's filled d levels too high, so such a compound's gap is typically 1 to 2 eV too narrow, and can close."], "structure": {"cell": {"a": 8.287, "b": 16.751, "c": 4.164}, "sites": [["Ag", "4a", 0, 0.0611, 0], ["Ag", "8b", 0.2245, 0.0601, 0.4992], ["S", "4a", 0, 0.3066, 0.6882], ["F", "4a", 0, 0.2176, 0.5127], ["F", "4a", 0, 0.4003, 0.9349], ["F", "8b", 0.1384, 0.2782, 0.9155], ["F", "8b", 0.2466, 0.3752, 0.488]], "relaxed_in": "r²SCAN+rVV10", "starting_structure": "a calculated one from the Alexandria database"}, "values": {"mean_charges_e": {"Ag": 0.5, "S": 2.62, "F": -0.68}, "charges_of_unlike_sites_e": {"Ag1": 0.37, "Ag2": 0.56, "F1": -0.66, "F2": -0.65, "F3": -0.69, "F4": -0.71}, "mean_basin_volumes_Å3": {"Ag": 18.1, "S": 9.2, "F": 13.4}}, "ground_state": {"method": "r²SCAN+rVV10", "program": "our DFT code", "energy_above_hull_meV_per_atom": 135, "magnetic_order": "none"}, "run_times": {"this_property": ["Our DFT code, r²SCAN+rVV10 single point with Bader charges (20 atoms, 288 k-points): 29 s on 16 vCPUs (AMD EPYC)."]}}